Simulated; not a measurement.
{"material": "amorphous SiO₂/largely crystalline HfO₂ with an oxide layer of 75% Ta and 25% Ga", "family": "dipole layers between amorphous silica and largely crystalline hafnia", "design": {"dopant": "Ga", "codopant": "Ta", "share": 75}, "added_cations_1e14_per_cm2": {"Ga": 1.81, "Ta": 5.44}, "method": "Learned potentials made this structure. NEP89 quenched the two films, and PET-MAD relaxed them, and then, with every mass set to 25 u, melted the middle of the stack at 5000 K, held it at 3200 K for 4.5 ps, cooled it to 1400 K in 9 ps and then to 100 K, and relaxed it. r²SCAN at 500 eV (PAW, Γ point, dipole correction) then relaxed it for up to 12 steps, towards 0.12 eV/Å. Atoms tagged 0 stayed where the potentials put them, and those tagged 2 moved as one body. The undoped stacks' and crystalline oxides' values were calculated beforehand in the DFT code, with the same PAW files. A threshold shift is the vacuum step of a blank, which is the same stack with a layer of HfO₂, less this stack's.", "check_against_measurements": "This method missed its check: for six elements, differences between mean shifts were 0.32 V off, where 0.25 was allowed and predicting no change gives 0.44. That supports a large change's direction, and not its size. The other quantities are unchecked. No measured shift was compared for Ga.", "limits": "There is no silicon channel, gate metal or fixed charge, and the layer was put at the interface by hand. The potentials have no explicit long-range electrostatics. PET-MAD's energies favour large dipoles more than r²SCAN's do, so it probably exaggerates differences between layers. The slab's free faces can set its gap. The melt's height is fixed by an assumed volume for each oxide, which the added thickness mostly repeats.", "note": "This is one small glass. Its step scatters from glass to glass by 0.6 to 1.2 V, depending on the layer, so only the mean of many is a prediction. A state's shares are as the DFT code divides it among the atoms, and another division would give other shares.", "zero_of_the_shifts": "The blank only adds HfO₂ to HfO₂, which should shift nothing, yet its vacuum step lies 0.26 ± 0.05 V from that of the stack with no layer, for an unknown cause. So the zero of these shifts is unsure by about that much, and those from the blank were mostly more negative than the measured ones. This layer's mean shift is negative from the blank and positive from the stack with no layer, so the calculation doesn't show which way it moves a threshold.", "threshold_shift_of_all_cells_V": {"mean": -0.124, "standard_error": 0.075, "cells": 127, "mean_from_the_stack_with_no_layer": 0.145}, "r2SCAN": {"vacuum_step_hafnia_less_silica_eV": -1.832, "slab_gap_eV": 4.043, "highest_filled_state_shares": {"O": 0.96, "Si": 0.01, "Hf": 0.01, "Ta": 0.01, "Ga": 0.01}, "lowest_empty_state_shares": {"O": 0.36, "Si": 0.0, "Hf": 0.1, "Ta": 0.53, "Ga": 0.0}, "threshold_shift_V": 0.566, "largest_force_left_eV_per_angstrom": 0.064, "dopants": {"Ga": {"effective_coordination_number": 4.23, "oxygen_bond_angstrom": 1.86, "share_of_its_oxygens_on_Si": 0.22, "share_of_its_oxygens_on_Hf": 0.33}, "Ta": {"effective_coordination_number": 4.84, "oxygen_bond_angstrom": 1.924, "share_of_its_oxygens_on_Si": 0.23, "share_of_its_oxygens_on_Hf": 0.46}}, "Si_O_Si_bridges": 44, "oxygens_on_one_Si": 8, "O_O_bonds": 0}, "structure_from_the_learned_potentials": {"cell_angstrom": [10.5, 10.5, 29.0], "elements": "O O Si O O O O O O Si Si O Si Si Si O O O Si O O O Si O O O Si Si O O Si O O O Si O Si O O Si O O O O O Si O Si O Si Si O O Si Si Si O O O O O Si O O O O Si Si O O O O Hf O O Hf Hf O O Hf O O O Hf O O O O O O O O O Hf O O O Hf Hf O O Hf O Hf O O Hf O Hf O Hf O O O Hf O Hf Hf O O O O O Hf Hf O Hf Hf Hf Hf O O O O O O Hf O O O O Hf O O Ta O O O O O Ga O Ta O O Ta O O Ga Ta Ta O Ta O O O O O O O", "tags": "01111011100000101111101111100001011011100010001001100011011011101101010121122121111122211211222211222111122221212111122222112112111111221122222211111111111111111111111111", "positions_angstrom": [[4.499, 5.243, 7.825], [1.826, 2.583, 9.65], [5.488, 4.699, 11.853], [5.73, 9.385, 13.799], [2.621, 8.866, 11.76], [5.368, 9.921, 7.655], [5.492, 8.771, 16.367], [8.952, 0.185, 10.008], [8.666, 5.568, 10.779], [0.792, 3.009, 8.476], [7.914, 2.068, 6.201], [8.447, 5.785, 8.335], [2.76, 0.124, 5.461], [0.438, 2.083, 5.691], [9.163, 6.486, 9.573], [2.792, 8.955, 5.047], [0.779, 4.289, 11.249], [0.28, 6.366, 9.535], [8.393, 5.484, 12.338], [8.719, 8.043, 9.705], [10.468, 8.992, 11.389], [0.823, 3.657, 5.306], [3.798, 8.725, 10.629], [5.939, 1.198, 9.645], [7.812, 9.172, 11.922], [7.897, 2.442, 10.822], [1.269, 2.728, 11.199], [3.788, 9.513, 7.848], [1.086, 4.467, 7.757], [6.609, 2.054, 5.196], [2.963, 7.455, 5.878], [4.032, 7.349, 9.801], [4.731, 3.863, 5.571], [5.531, 3.097, 11.651], [4.125, 5.79, 9.358], [4.02, 1.155, 5.042], [1.303, 5.667, 10.599], [1.393, 6.696, 11.837], [5.229, 9.018, 11.305], [8.201, 5.135, 6.878], [9.337, 1.757, 5.448], [6.716, 5.608, 6.308], [10.45, 1.79, 11.366], [8.079, 3.522, 6.905], [2.84, 0.066, 7.08], [6.01, 0.874, 8.071], [5.267, 5.226, 10.345], [5.057, 2.26, 5.729], [9.622, 5.495, 6.107], [9.261, 1.777, 10.282], [6.398, 1.893, 11.047], [3.342, 8.028, 7.355], [1.396, 0.926, 5.001], [5.08, 5.308, 6.296], [1.163, 8.258, 12.211], [5.815, 9.963, 15.296], [7.493, 1.018, 7.392], [2.239, 2.341, 12.392], [6.802, 5.376, 12.507], [1.676, 6.366, 5.895], [2.668, 5.274, 9.823], [6.301, 9.673, 12.304], [9.786, 2.785, 9.109], [4.261, 6.503, 5.498], [3.45, 9.745, 9.421], [9.137, 6.72, 13.049], [0.707, 5.04, 6.244], [8.99, 9.244, 10.774], [0.707, 1.94, 7.273], [4.389, 5.074, 13.0], [5.08, 1.998, 7.342], [6.317, 0.771, 12.185], [9.125, 4.682, 22.46], [5.593, 10.142, 20.309], [9.14, 10.235, 20.265], [3.874, 2.095, 23.566], [7.374, 2.096, 23.568], [0.442, 2.375, 18.595], [5.623, 6.044, 23.941], [1.303, 5.377, 16.376], [3.788, 2.177, 18.2], [9.245, 7.555, 19.343], [7.349, 9.821, 18.475], [2.289, 8.699, 18.668], [0.37, 8.818, 22.184], [9.126, 3.24, 23.99], [3.873, 8.818, 22.181], [7.744, 2.498, 14.804], [2.998, 5.969, 15.478], [3.878, 6.096, 21.982], [9.21, 3.219, 16.626], [7.776, 7.86, 14.891], [7.368, 8.816, 22.183], [9.118, 9.93, 22.467], [7.372, 6.098, 21.982], [9.119, 0.796, 23.94], [2.241, 2.101, 20.275], [0.455, 6.352, 19.741], [5.621, 9.934, 22.47], [7.378, 3.567, 22.174], [2.123, 3.237, 23.984], [0.413, 0.89, 19.902], [5.613, 2.193, 20.016], [5.571, 3.628, 18.535], [9.194, 5.091, 20.239], [0.374, 6.098, 21.981], [5.626, 4.684, 22.459], [5.622, 0.799, 23.947], [0.37, 7.341, 23.57], [8.835, 2.261, 19.978], [3.872, 7.342, 23.57], [2.137, 1.256, 15.545], [9.118, 8.486, 23.995], [5.706, 4.95, 20.279], [9.26, 3.644, 18.632], [2.138, 7.485, 20.233], [7.378, 6.225, 19.723], [0.372, 2.094, 23.564], [2.122, 6.042, 23.937], [3.876, 3.566, 22.172], [2.122, 0.795, 23.937], [0.37, 0.847, 21.981], [5.723, 7.449, 20.138], [7.324, 0.934, 19.86], [7.368, 7.342, 23.571], [10.012, 6.03, 15.608], [2.142, 3.52, 18.861], [2.122, 9.929, 22.465], [5.547, 8.778, 18.604], [3.947, 6.257, 19.918], [3.874, 4.752, 18.611], [0.423, 4.853, 18.297], [3.936, 7.505, 18.323], [2.165, 10.134, 20.325], [3.88, 0.847, 21.983], [2.122, 8.485, 23.993], [3.897, 0.933, 19.892], [2.253, 3.658, 16.843], [7.369, 0.848, 21.984], [0.374, 3.567, 22.17], [5.619, 8.488, 23.999], [2.126, 4.681, 22.459], [9.122, 6.044, 23.939], [5.624, 3.242, 23.985], [9.211, 9.196, 18.171], [1.252, 7.103, 17.833], [5.024, 3.644, 16.437], [0.849, 4.063, 14.771], [4.889, 0.737, 15.692], [9.023, 4.162, 13.002], [1.687, 2.402, 14.117], [6.881, 1.993, 17.89], [4.386, 4.888, 14.909], [0.522, 9.78, 18.532], [9.6, 8.552, 16.513], [3.643, 2.088, 16.201], [2.044, 4.968, 20.334], [7.396, 4.609, 18.418], [6.611, 7.265, 16.12], [9.592, 7.58, 14.703], [9.501, 3.332, 14.599], [5.905, 5.836, 15.344], [7.946, 1.516, 16.423], [6.954, 7.247, 17.929], [7.33, 10.458, 15.576], [9.24, 0.605, 17.411], [0.661, 8.343, 13.782], [3.867, 10.03, 18.372], [10.316, 1.794, 14.146], [3.556, 3.118, 14.558]]}, "structure_after_r2SCAN": {"cell_angstrom": [10.5, 10.5, 29.0], "elements": "O O Si O O O O O O Si Si O Si Si Si O O O Si O O O Si O O O Si Si O O Si O O O Si O Si O O Si O O O O O Si O Si O Si Si O O Si Si Si O O O O O Si O O O O Si Si O O O O Hf O O Hf Hf O O Hf O O O Hf O O O O O O O O O Hf O O O Hf Hf O O Hf O Hf O O Hf O Hf O Hf O O O Hf O Hf Hf O O O O O Hf Hf O Hf Hf Hf Hf O O O O O O Hf O O O O Hf O O Ta O O O O O Ga O Ta O O Ta O O Ga Ta Ta O Ta O O O O O O O", "tags": "01111011100000101111101111100001011011100010001001100011011011101101010121122121111122211211222211222111122221212111122222112112111111221122222211111111111111111111111111", "positions_angstrom": [[4.499, 5.243, 7.825], [1.904, 2.572, 9.57], [5.697, 4.617, 11.838], [6.062, 9.111, 13.808], [2.809, 8.832, 11.795], [5.368, 9.921, 7.655], [6.025, 8.372, 16.395], [9.169, 0.077, 9.979], [8.859, 5.342, 10.747], [0.792, 3.009, 8.476], [7.914, 2.068, 6.201], [8.447, 5.785, 8.335], [2.76, 0.124, 5.461], [0.438, 2.083, 5.691], [9.27, 6.36, 9.58], [2.792, 8.955, 5.047], [0.954, 4.215, 11.293], [0.39, 6.263, 9.542], [8.662, 5.246, 12.32], [8.86, 7.915, 9.784], [10.648, 8.917, 11.423], [0.823, 3.657, 5.306], [3.941, 8.684, 10.621], [6.021, 1.144, 9.657], [7.996, 9.141, 11.914], [8.044, 2.231, 10.941], [1.456, 2.661, 11.15], [3.788, 9.513, 7.848], [1.086, 4.467, 7.757], [6.609, 2.054, 5.196], [2.963, 7.455, 5.878], [4.125, 7.312, 9.785], [4.731, 3.863, 5.571], [5.679, 3.026, 11.609], [4.231, 5.75, 9.376], [4.02, 1.155, 5.042], [1.437, 5.589, 10.598], [1.599, 6.641, 11.8], [5.393, 8.922, 11.285], [8.201, 5.135, 6.878], [9.337, 1.757, 5.448], [6.716, 5.608, 6.308], [10.652, 1.707, 11.346], [8.079, 3.522, 6.905], [2.84, 0.066, 7.08], [6.01, 0.874, 8.071], [5.395, 5.218, 10.373], [5.057, 2.26, 5.729], [9.622, 5.495, 6.107], [9.414, 1.667, 10.317], [6.508, 1.767, 11.078], [3.342, 8.028, 7.355], [1.396, 0.926, 5.001], [5.08, 5.308, 6.296], [1.367, 8.189, 12.203], [6.279, 9.587, 15.328], [7.493, 1.018, 7.392], [2.538, 2.24, 12.237], [7.065, 5.189, 12.485], [1.676, 6.366, 5.895], [2.796, 5.193, 9.833], [6.469, 9.554, 12.297], [9.824, 2.751, 9.164], [4.261, 6.503, 5.498], [3.513, 9.709, 9.441], [9.458, 6.481, 12.994], [0.707, 5.04, 6.244], [9.179, 9.155, 10.781], [0.707, 1.94, 7.273], [4.672, 4.971, 13.061], [5.08, 1.998, 7.342], [6.349, 0.655, 12.229], [9.746, 4.211, 22.459], [6.209, 9.691, 20.315], [9.756, 9.76, 20.266], [4.495, 1.624, 23.565], [7.995, 1.625, 23.567], [1.044, 1.923, 18.591], [6.244, 5.574, 23.94], [1.762, 4.977, 16.375], [4.329, 1.726, 18.167], [9.818, 7.084, 19.353], [7.954, 9.357, 18.488], [2.879, 8.237, 18.692], [0.991, 8.348, 22.183], [9.747, 2.769, 23.989], [4.494, 8.347, 22.18], [8.256, 2.191, 14.85], [3.482, 5.639, 15.61], [4.498, 5.625, 21.981], [9.824, 2.812, 16.621], [8.21, 7.562, 14.915], [7.989, 8.346, 22.182], [9.739, 9.46, 22.466], [7.992, 5.627, 21.981], [9.74, 0.325, 23.939], [2.842, 1.653, 20.274], [1.041, 5.894, 19.758], [6.242, 9.463, 22.469], [7.999, 3.097, 22.173], [2.744, 2.766, 23.983], [1.018, 0.447, 19.905], [6.209, 1.732, 19.969], [6.163, 3.174, 18.492], [9.798, 4.609, 20.249], [0.995, 5.628, 21.98], [6.247, 4.213, 22.458], [6.243, 0.328, 23.946], [0.991, 6.87, 23.569], [9.459, 1.772, 19.98], [4.493, 6.871, 23.569], [2.666, 0.961, 15.35], [9.738, 8.015, 23.994], [6.313, 4.48, 20.27], [9.851, 3.174, 18.632], [2.73, 7.024, 20.253], [7.97, 5.756, 19.722], [0.993, 1.624, 23.563], [2.742, 5.571, 23.936], [4.497, 3.095, 22.171], [2.743, 0.325, 23.936], [0.99, 0.376, 21.98], [6.325, 6.99, 20.165], [7.926, 0.475, 19.855], [7.989, 6.871, 23.57], [10.459, 5.615, 15.516], [2.736, 3.074, 18.846], [2.742, 9.458, 22.464], [6.139, 8.324, 18.632], [4.551, 5.795, 19.924], [4.471, 4.291, 18.627], [0.989, 4.409, 18.301], [4.528, 7.048, 18.349], [2.764, 9.675, 20.334], [4.5, 0.376, 21.982], [2.742, 8.014, 23.992], [4.492, 0.49, 19.88], [2.792, 3.273, 16.822], [7.99, 0.377, 21.983], [0.995, 3.096, 22.169], [6.24, 8.018, 23.998], [2.746, 4.21, 22.458], [9.743, 5.573, 23.938], [6.245, 2.771, 23.984], [9.821, 8.752, 18.2], [1.791, 6.677, 17.866], [5.541, 3.242, 16.416], [1.374, 3.749, 14.731], [5.344, 0.327, 15.78], [9.301, 3.96, 13.052], [2.173, 2.144, 14.001], [7.523, 1.553, 17.873], [4.831, 4.576, 14.927], [1.133, 9.359, 18.522], [10.11, 8.057, 16.55], [4.14, 1.751, 16.142], [2.635, 4.502, 20.33], [7.992, 4.146, 18.412], [7.11, 6.845, 16.138], [10.002, 7.218, 14.675], [9.956, 3.095, 14.578], [6.42, 5.427, 15.33], [8.564, 1.1, 16.389], [7.478, 6.758, 17.934], [7.795, 10.114, 15.546], [9.84, 0.139, 17.365], [0.936, 8.196, 13.793], [4.462, 9.569, 18.408], [10.763, 1.58, 14.048], [4.112, 2.799, 14.477]]}, "run_times": ["melt and quench of 2 cells with the learned potential PET-MAD, 64 runs (170 atoms): 2,412 to 5,219 s each on 4 vCPUs (AMD EPYC, Intel Xeon).", "r²SCAN relaxation, 128 runs (170 atoms): 120 to 754 s each on 16 vCPUs (AMD EPYC, Intel Xeon).", "HSE06 single point, 4 runs (170 atoms): 473 to 785 s each on 16 vCPUs (AMD EPYC, Intel Xeon)."]}